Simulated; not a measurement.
{"formula": "MgGa2Te4", "space_group": "I-4", "property": "effective masses", "method": {"name": "r²SCAN+rVV10 without spin–orbit coupling or phonons, as the bare bands' conductivity masses, averaged over each edge's carriers at 300 K", "program": "The DFT code and BoltzTraP2 26.3.1", "known_error": "In our tests against HSE06 with spin–orbit coupling, r²SCAN's mean masses were 8% off for the electrons of 12 semiconductors and 13% off for the holes of nine, which were mostly too light."}, "notes": ["A carrier's mass is the harmonic mean over directions.", "The distance to the next band is the least at one k-point, among the states within 0.1 eV of the edge.", "Spin–orbit coupling on its heavy atoms can change the masses markedly.", "Spin–orbit coupling splits a degenerate valence top, and can make the holes' density-of-states mass lighter.", "Coordinates of k are in the reciprocal axes of the conventional cell.", "The remaining notes are on the crystal's structure and ground state.", "The gap in r²SCAN+rVV10 is typically 20 to 30% too narrow, by our tests.", "With spin–orbit coupling a gap in r²SCAN+rVV10 is usually too narrow, so it needn't be nearer the real one than the gap without."], "values": {"electron_mass_mₑ": 0.45, "electron_masses_by_direction_mₑ": {"in the ab plane": 0.48, "along c": 0.39}, "electron_density_of_states_mass_mₑ": 0.48, "effective_density_of_conduction_states_at_300_K_per_cm3": 8.4e+18, "conduction_bottom_at": "zone-boundary point k = (0, 0, 1)", "distance_to_the_next_conduction_band_eV": 0.01, "hole_mass_mₑ": 0.82, "hole_masses_by_direction_mₑ": {"in the ab plane": 0.83, "along c": 0.8}, "hole_density_of_states_mass_mₑ": 2.7, "effective_density_of_valence_states_at_300_K_per_cm3": 1.1e+20, "valence_top_at": "Γ", "distance_to_the_next_valence_band_eV": 0.0}, "structure": {"cell": {"a": 6.17, "c": 11.737}, "sites": [["Mg", "2a", 0, 0, 0], ["Ga", "2b", 0, 0, 0.5], ["Ga", "2c", 0, 0.5, 0.25], ["Te", "8g", 0.2274, 0.2487, 0.6369]], "relaxed_in": "r²SCAN+rVV10", "starting_structure": "a calculated one, made by putting other elements into a structure from the Materials Project or the Crystallography Open Database and relaxing it with the learned potential PET-OMat"}, "ground_state": {"method": "r²SCAN+rVV10", "program": "dft", "energy_above_hull_meV_per_atom": 0, "magnetic_order": "none"}, "notes_on_the_results": {"notes": ["Two bands meet at the valence top."]}, "run_times": {"this_property": ["r²SCAN+rVV10 single point with band energies, 2 runs (7 atoms, 4×4×4 k-mesh): 7 s (bands at 1 k-point) and 15 s (bands at 39 k-points) on 4 vCPUs (AMD EPYC).", "r²SCAN+rVV10 single point with band energies, 5 runs (7 atoms, 4×4×4 k-mesh): from 12 s (bands at 261 k-points) to 21 s (bands at 270 k-points) on 16 vCPUs, summing to 83 s.", "BoltzTraP2, band interpolation and Boltzmann transport (7 atoms, 5 bands, 794 irreducible k-points): 25 s on 4 vCPUs (AMD EPYC).", "Together these used 25 vCPU-minutes."]}}